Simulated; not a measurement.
{"formula": "K4PdP2S8", "space_group": "P-1", "property": "Seebeck coefficient against doping and temperature", "of": {"carriers": "holes"}, "method": {"name": "Boltzmann equation at a constant relaxation time, on r²SCAN's bands with spin–orbit coupling and without rVV10", "program": "The DFT code and BoltzTraP2 26.3.1", "known_error": "In our only tests with gaps over 1 eV in r²SCAN, on three oxides and TiCoSb, whose gaps reach 2.2 eV, it fell short of all 14 measured coefficients, typically by a third. Our checks add no k-points between the lines that a note describes, so a value can occasionally be off by several times what they show, above all where many bands cross near an edge, as in a supercell."}, "notes": ["Each mass is that of one parabolic band with as many holes and the same conductivity or Seebeck coefficient.", "The values without an axis are for grains of all orientations side by side. In so low a symmetry the axes are the conductivity's principal ones, which are found anew at each doping and temperature.", "While one sign of carrier conducts, the coefficient depends on how the relaxation time changes with energy, and not on its length. The second set of values has scattering in proportion to the density of states, which in doped crystals missed measurements by more, nearly always falling short, and sometimes had the wrong sign.", "Doping only moves the Fermi level in the static crystal's bands, which is crude at 10²¹ per cm³. Phonon drag and polarons are left out, and whether the crystal can be so doped or so heated isn't calculated.", "The remaining notes are on the crystal's structure and ground state.", "The gap in r²SCAN+rVV10 is typically 20 to 30% too narrow, by our tests."], "caution": "Some of these results are doubtful; see the notes after them.", "values": {"net_doping_per_cm3": [1e+18, 1e+19, 1e+20, 1e+21], "seebeck_coefficient_microvolt_per_K": {"300 K": [688, 490, 294, 110], "600 K": [759, 560, 362, 167], "900 K": [791, 592, 394, 196]}, "seebeck_coefficient_with_scattering_by_density_of_states_microvolt_per_K": {"300 K": [629, 431, 235, 58], "600 K": [727, 528, 331, 147], "900 K": [784, 586, 389, 200]}, "seebeck_coefficient_by_axis_microvolt_per_K": {"best conducting": {"300 K": [684, 486, 289, 99], "600 K": [754, 556, 358, 163], "900 K": [791, 592, 394, 197]}, "second": {"300 K": [677, 478, 282, 102], "600 K": [751, 552, 355, 160], "900 K": [782, 584, 385, 187]}, "third": {"300 K": [764, 566, 368, 170], "600 K": [794, 595, 396, 192], "900 K": [809, 611, 413, 210]}}, "conductivity_over_relaxation_time_1e18_per_ohm_m_s": {"300 K": [0.0062, 0.062, 0.6, 4.4], "600 K": [0.0035, 0.034, 0.34, 2.9], "900 K": [0.0025, 0.025, 0.25, 2.2]}, "conductivity_over_relaxation_time_by_axis_1e18_per_ohm_m_s": {"best conducting": {"300 K": [0.0096, 0.095, 0.92, 6.6], "600 K": [0.0051, 0.051, 0.5, 4.1], "900 K": [0.0036, 0.036, 0.36, 3.2]}, "second": {"300 K": [0.0073, 0.073, 0.7, 4.7], "600 K": [0.0038, 0.038, 0.37, 3.1], "900 K": [0.0026, 0.026, 0.26, 2.3]}, "third": {"300 K": [0.0017, 0.017, 0.17, 1.8], "600 K": [0.0015, 0.015, 0.15, 1.4], "900 K": [0.0012, 0.012, 0.12, 1.1]}}, "undoped_seebeck_coefficient_microvolt_per_K": {"900 K": -294}, "undoped_seebeck_coefficient_with_scattering_by_density_of_states_microvolt_per_K": {"900 K": -561}, "undoped_seebeck_coefficient_by_axis_microvolt_per_K": {"best conducting": {"900 K": -804}, "second": {"900 K": -117}, "third": {"900 K": 699}}, "undoped_conductivity_over_relaxation_time_1e18_per_ohm_m_s": {"900 K": 4.7e-05}, "undoped_conductivity_over_relaxation_time_by_axis_1e18_per_ohm_m_s": {"best conducting": {"900 K": 7.1e-05}, "second": {"900 K": 4e-05}, "third": {"900 K": 2.9e-05}}, "undoped_carriers_of_each_sign_per_cm3": {"900 K": 6800000000000000.0}, "fermi_level_below_the_valence_band_top_eV": {"300 K": [-0.15, -0.09, -0.03, 0.04], "600 K": [-0.37, -0.25, -0.13, 0.0], "900 K": [-0.6, -0.42, -0.24, -0.05]}, "conductivity_mass_in_electron_masses": {"300 K": [4.5, 4.6, 4.7, 6.4], "600 K": [8.2, 8.2, 8.3, 9.8], "900 K": [11, 11, 11, 13]}, "seebeck_mass_in_electron_masses": {"300 K": [4.5, 4.5, 4.5, 4.0], "600 K": [3.9, 3.9, 3.9, 3.6], "900 K": [3.3, 3.3, 3.3, 3.1]}, "highest_power_factor_over_relaxation_time_1e10_W_per_m_K2_s": {"300 K": 7.0, "600 K": 8.2, "900 K": 8.5}, "doping_at_that_power_factor_per_cm3": {"300 K": 4e+20, "600 K": 7e+20, "900 K": 1e+21}, "seebeck_coefficient_at_that_power_factor_microvolt_per_K": {"300 K": 184, "600 K": 192, "900 K": 196}, "gap_of_these_bands_eV": 1.91}, "structure": {"cell": {"a": 6.335, "b": 6.812, "c": 8.939, "alpha": 88.46, "beta": 81.84, "gamma": 84.4}, "sites": [["K", "2i", 0.2486, 0.7848, 0.5289], ["K", "2i", 0.2962, 0.3341, 0.1409], ["Pd", "1a", 0, 0, 0], ["P", "2i", 0.1728, 0.2719, 0.7371], ["S", "2i", 0.1369, 0.8074, 0.1923], ["S", "2i", 0.2177, 0.533, 0.8214], ["S", "2i", 0.2446, 0.2629, 0.5098], ["S", "2i", 0.3289, 0.041, 0.8492]], "relaxed_in": "r²SCAN+rVV10", "starting_structure": "a calculated one from the Materials Project"}, "ground_state": {"method": "r²SCAN+rVV10", "program": "dft", "energy_above_hull_meV_per_atom": 0, "magnetic_order": "none"}, "notes_on_the_results": {"notes": ["The bands have a gap of 1.91 eV, against a gap of 1.91 eV without spin–orbit coupling.", "Within 0.3 eV of their top, the valence bands have maxima at the zone-boundary point k = (0.5, 0, 0) (one valley), at the zone-boundary point k = (0.5, 0.5, 0) (one valley, 0.05 eV lower), at Γ (one valley, 0.12 eV lower) and at Γ (one valley, 0.30 eV lower). Here k is in the reciprocal axes of the conventional cell. Valleys with a barrier of under 15 meV between them count as one. Where two bands cross, the interpolation can make the crossing look like a valley.", "The sums count the calculated bands' states within 1.2 eV of the band edges, with BoltzTraP2's limit on the Fermi function's argument (fd._FD_XMAX) set to 60. For the second set, our script finds the mean squared velocity at each energy in bins of 0.005 meV, on up to eight randomly shifted k-meshes.", "BoltzTraP2 interpolated the bands from 628 k-points that symmetry leaves distinct, and misses further points near the edges by about 1 meV. The crystal's lattice planes lie up to 8.8 Å apart, so each k-point near a band edge was put on a line of 12 across the zone, at right angles to those planes. As a check, the sums were repeated with lines of half as many, and with a Fourier series that is smoother from one line to the next, each time with other random shifts. That changes the given tables of Seebeck coefficients and conductivities by 1% or less, with a coefficient's size taken as at least 86 μV/K and at most 500.", "The undoped values hang on the gap, and the coefficient above all on the assumption that electrons and holes have the same relaxation time. At 900 K they hold only for a perfect crystal, since a real one's defects can outnumber so few carriers. At 300 and 600 K so few carriers cross the gap that they aren't given.", "The highest power factor is sought among the dopings of 10¹⁷ to 10²¹ per cm³ that give the coefficient the carriers' own sign, and leave the Fermi level within 0.5 eV of the gap. At 900 K it is still rising at one of those limits."]}, "run_times": {"this_property": ["r²SCAN single point (15 atoms, 24 k-points): 14 s on 4 vCPUs (AMD EPYC).", "r²SCAN single point (15 atoms, 108 k-points): 12 s on 16 vCPUs (AMD EPYC).", "r²SCAN single point with band energies (15 atoms, 24 k-points, bands at 106 k-points): 13 s on 16 vCPUs (AMD EPYC).", "r²SCAN single point with band energies (15 atoms, 24 k-points, bands at 16 k-points): 19 s on 4 vCPUs (AMD EPYC).", "r²SCAN+SOC single point with band energies, 2 runs (15 atoms, 24 k-points): 25 s (bands at 56 k-points) and 58 s (bands at 153 k-points) on 16 vCPUs (AMD EPYC).", "r²SCAN+SOC single point with band energies, 2 runs (15 atoms, 24 k-points): 1.7 min (bands at 229 k-points) and 1.7 min (bands at 228 k-points) on 16 vCPUs (Intel Xeon).", "BoltzTraP2, band interpolation and Boltzmann transport, 3 runs (15 atoms, 9 bands): from 9 s (316 irreducible k-points) to 13 s (628 irreducible k-points) on 4 vCPUs (AMD EPYC), summing to 33 s.", "BoltzTraP2, band interpolation and search for valleys (15 atoms, 9 bands, 177 irreducible k-points): 2 s on 4 vCPUs (Intel Xeon).", "Together these used 88 vCPU-minutes."]}}